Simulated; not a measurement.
{"formula": "PtSb2", "space_group": "Pa-3", "property": "the elastic constants, and the bulk, shear and Young's moduli, in a hybrid", "method": {"name": "small strains in a hybrid, starting from the crystal as relaxed in PBE0", "program": "dft", "run_in": "PBE0", "as_run": ["The DFT code strained the relaxed crystal in PBE0. Its stresses are corrected for a coarse k-mesh by runs of r²SCAN. r²SCAN has next to no gap there, so that correction is rough. With unscreened exchange a metal's shear constants may be further off."], "in_general": "The crystal is strained slightly along each independent direction, in the hybrid that relaxed it and its own magnetic order. Each cell's atoms are relaxed on a coarse k-mesh, and r²SCAN's change of stress on a fine one corrects for that, except in a magnetic or correlated insulator, or where a strain nearly closes r²SCAN's gap. The moduli are Hill's means at 0 K. The DFT code relaxes the crystal and each strained cell's atoms, and gives the stresses. Our own scripts combine them and fit the constants."}, "caution": "Some of these results are doubtful; see the notes after them.", "values": {"bulk_modulus_in_GPa": 127, "shear_modulus_in_GPa": 81, "Young's_modulus_in_GPa": 201}, "structure": {"cell": {"a": 6.461}, "sites": [["Pt", "4a", 0, 0, 0], ["Sb", "8c", 0.3757, 0.3757, 0.3757]], "relaxed_in": "PBE0", "starting_structure": "a measured one from the Crystallography Open Database"}, "notes_on_the_results": {"notes": ["The DFT code strained the relaxed crystal in PBE0. Its stresses are corrected for a coarse k-mesh by runs of r²SCAN. r²SCAN has next to no gap there, so that correction is rough. With unscreened exchange a metal's shear constants may be further off.", "Elastic constants in GPa (atoms relaxed under strains of about 2%): C₁₁ = 271, C₁₂ = 55.3, C₄₄ = 67.2.", "A polycrystal, by Hill's mean: bulk modulus 127 GPa, shear modulus 81.3 GPa, Young's modulus 201 GPa, Poisson's ratio 0.24.", "With 54 k-points on the coarse mesh in place of 32, the bulk and shear moduli are 127 and 80.4 GPa, and single strains' stiffnesses move by up to 2%.", "Held at the hybrid's lattice and not its own, and with its atoms relaxed, r²SCAN gives a bulk modulus of 130 GPa and a shear modulus of 74.1 GPa."], "on_the_method": {"caveats": ["With 54 k-points on the coarse mesh in place of 32, the bulk and shear moduli are 127 and 80.4 GPa, and single strains' stiffnesses move by up to 2%."]}}, "run_times": {"this_calculation": ["r²SCAN relaxation in a fixed cell for the elastic constants, 3 runs (12 atoms, 9×9×9 k-mesh): from 22 s (3 steps) to 1.8 min (4 steps) on 16 vCPUs (AMD EPYC), summing to 4.0 min.", "PBE0 relaxation in a fixed cell for the elastic constants, 2 runs (12 atoms, 32 k-points): 2.6 min (3 steps) and 3.2 min (4 steps) on 16 vCPUs (AMD EPYC).", "r²SCAN single point for the elastic constants, 4 runs (12 atoms): from 6 s (54 k-points) to 9 s (32 k-points) on 4 vCPUs (AMD EPYC), summing to 29 s.", "r²SCAN single point for the elastic constants, 2 runs (12 atoms, 9×9×9 k-mesh): 26 to 39 s each on 16 vCPUs.", "PBE0 single point for the elastic constants, 2 runs (12 atoms, 54 k-points): 85 s to 2.7 min each on 16 vCPUs.", "Together these used 4.0 vCPU-hours."]}}